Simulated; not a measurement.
{"film": "amorphous In–Ga–Zn oxide (In:Ga:Zn = 2:3:1)", "defect": "one added H", "method": "Plane-wave PAW DFT in VASP 6.6.1, with the potentials In_d, Ga_d_GW, Zn, O and H, at 450 eV, in a periodic amorphous cell of about 72 metal atoms, made self-consistent at the one k-point (¼, ¼, ¼). Each run begins with a rough one in PBEsol, which in a charged cell gives a BRMIX warning, as it starts from neutral atoms. Every run is a single point at a structure that r²SCAN relaxed in our DFT code, in a cell that a learned potential had quenched. A defect's structure is a minimum from a search about one site. It needn't be the lowest there, nor its charge the stable one. The cell has one defect for about 100 O, and a uniform background cancels any charge. Its O are matched to the perfect film's by the least movement, which also names any vacant site, and a distance from the defect is from the nearest of that site and its H. r²SCAN and LAK are meta-GGAs, and HSE06 is a screened hybrid. A shift is a core electron's binding energy, as XPS sees it, less its element's mean in the perfect cell. An initial-state shift has no hole, and is that of the depth of r²SCAN's 1s level, for the metals too. A shift with the hole comes from the cost in total energy of taking an electron from one atom's O 1s, In 3d, Ga 2p or Zn 2p shell and out of the cell, while the valence electrons relax, without spin, and the atoms and the other core electrons are held. That cost less the 1s level's depth is set against its mean over eight O, or two atoms of that metal, drawn at random from the perfect cell, and the difference is added to the initial-state shift. A defect's cell is aligned with the perfect one on the levels of the half of the atoms that lie furthest from the defect. The atoms described are any hydroxyl's O, the nearest metal to any H on metal and, where electrons are trapped, the nearby metal or pair of metals whose spheres gain most s electrons in r²SCAN. Beside an H, those must also match the metals that hold the electrons in our DFT code. If that leaves no O or no metal, the most changed one is added, which is that within 4 Å whose 1s level the defect moves most, up or down. In, Ga and Zn count as bonded to O within 2.65, 2.35 and 2.5 Å, and to H within 2.45, 2.2 and 2.25, and H to O within 1.3.", "film's_making": "The film is modelled by 8 cubic, periodic and stoichiometric cells of 174 atoms, with no surface and no hydrogen of their own. A learned potential cooled each from a melt, at 10 K/ps from 1,900 to 700 K, at no pressure. r²SCAN relaxed the cells to zero pressure, though a cube keeps a shear stress of about 1 GPa, and aged them: it put a vacancy (neutral, and +2) or a proton at each O, or a hydride beside each metal atom, relaxed, undid that and relaxed again, and kept any form that was over 0.04 eV lower with no O–O or metal–metal bond. A wider search can still find lower ones. A sputtered or ALD film isn't made so, and its structure may differ.", "known_errors": "An initial-state shift can have the wrong sign beside a defect: in our first 450 or so defects, r²SCAN's hole added 0.4 to 1.0 eV at a hydroxyl, and took 0.3 to 1.0 eV from a metal with trapped electrons, 0.2 ± 0.1 from a hydride's metal and 0.1 ± 0.2 from an O beside a vacancy. Beside a charged defect that was alone, with no free carriers, the shifts would be roughly 0.2 eV higher for each positive charge and lower for each negative one, which can be 100% of them, and that isn't added. The few drawn atoms leave the zero of the shifts with a hole unsure by about 0.04 eV, or 8% of a shift of 0.5 eV. In five defects' cells, a cutoff of 600 eV or four k-points moved r²SCAN's shifts by at most 0.01 eV, or 2% of their mean size. Between gases, such shifts were within about 5% of those of PySCF with all electrons, though each metal had only two or three gases. No larger cell was tried, and no second code has repeated a film.", "lab_check": "Against hydroxyls' measured O 1s shifts in eight crystalline hydroxides and oxyhydroxides, r²SCAN's were 14% (0.16 eV) off on average, mostly too small, which passes our bar of 25%. LAK's and HSE06's were 12% off. In amorphous InGaZnO₄, ZnGa₂O₄ and ZnAl₂O₄, seven separations of O 1s from a metal's line, less the same in that metal's own oxide, were 92% (0.23 eV) off in r²SCAN, which misses that bar, though the sources themselves scatter by 0.1 to 0.3 eV. The shifts of metal–metal bonds in GaSe and InSe had the right sign and were 33% too small, but are too few for a test. No shift at a vacancy or a hydride was checked.", "series": "XPS shifts: added H atoms in amorphous In–Ga–Zn oxide (In:Ga:Zn = 2:3:1)", "cell": {"name": "cell 1, site 86", "atoms_with_no_defect": "In24 Ga36 Zn12 O102", "side_Å": 13.03, "film's_density_g/cm³": 5.81}, "charge": "−1", "hydrogen_is": "a hydroxyl", "atoms_within_4_Å_of_the_defect_or_described_below,_by_their_numbers_in_this_cell,_xyz_in_Å": "H 174: 0.00 0.00 0.00; O 99: -0.94 0.05 -0.35; O 157: 1.21 0.33 1.07; Ga 40: -2.20 -0.43 1.11; O 104: 1.95 -0.57 -1.58; Ga 54: -1.64 -0.53 -2.02; In 16: 2.48 1.14 -0.36; In 8: 0.28 1.68 2.41; O 143: -1.56 0.44 2.64; O 172: -1.90 -2.41 0.95; Ga 33: 1.26 0.45 -2.92; O 161: 0.68 -3.17 -0.63; Ga 25: 2.23 -2.27 -1.01; O 169: -0.51 0.02 -3.30; In 23: 2.11 -1.15 2.36; O 170: 1.68 2.05 -2.12; O 86: 0.59 3.24 0.89; Ga 49: -0.23 -3.33 0.99; O 109: 0.58 -2.55 2.38; O 100: -1.86 -2.32 -1.95; O 121: -2.23 2.70 1.08; O 137: 3.12 -2.06 0.62; In 2: -3.53 1.53 -0.29; O 156: -3.22 0.41 -2.13", "about_this_form": ["In r²SCAN this form's highest filled level lies over the conduction edge or within 0.3 eV of it, so in a larger cell the band may take its electrons.", "Its H is bonded as at charge +1, and metals nearby trap the two further electrons. Except in Ga-rich films with no In, such forms nearly always lie over their site's form at +1 in HSE06, even with the Fermi level at the conduction edge."], "atoms": [{"line": "O 1s of atom 99", "is": "a hydroxyl's O", "neighbours_(and_how_many_O_each_metal_has)": "Ga at 1.90 Å (4 O), Ga at 1.98 Å (3 O); H at 1.003 Å", "from_the_defect_Å": 1.0, "in_the_perfect_film": "Ga at 1.84 Å (4 O), Ga at 1.88 Å (4 O), In at 2.16 Å (5 O)", "moved_from_there_Å": 0.74, "initial-state_shift_in_r²SCAN_eV": 0.28, "of_which_the_change_from_the_perfect_film_eV": 0.35, "shift_with_the_hole_eV": {"r²SCAN": 0.73, "LAK": 0.84, "HSE06": 0.7}}, {"line": "Ga 2p of atom 40", "is": "a metal with a share of the trapped electrons", "neighbours": "O at 1.88, 1.98 and 2.01 Å; nearest metal In at 2.75 Å", "from_the_defect_Å": 2.5, "in_the_perfect_film": "O at 1.84, 1.85, 1.92 and 2.00 Å; nearest metal In at 2.98 Å", "moved_from_there_Å": 1.24, "s_electrons_gained_in_r²SCAN": 0.17, "initial-state_shift_in_r²SCAN_eV": -0.01, "of_which_the_change_from_the_perfect_film_eV": -0.33, "shift_with_the_hole_eV": {"r²SCAN": -0.7, "LAK": -0.72, "HSE06": -0.74}}, {"line": "In 3d of atom 2", "is": "a metal with a share of the trapped electrons", "neighbours": "O at 2.12, 2.14, 2.17 and 2.22 Å; nearest metal Ga at 2.75 Å", "from_the_defect_Å": 3.86, "in_the_perfect_film": "O at 2.08, 2.10, 2.13, 2.16 and 2.20 Å; nearest metal Ga at 3.06 Å", "moved_from_there_Å": 0.28, "s_electrons_gained_in_r²SCAN": 0.09, "initial-state_shift_in_r²SCAN_eV": 0.16, "of_which_the_change_from_the_perfect_film_eV": 0.0, "shift_with_the_hole_eV": {"r²SCAN": -0.37, "LAK": -0.39, "HSE06": -0.45}}], "other_atoms_within_4_Å": {"columns": "the atom (and its neighbours), its distance from the defect in Å, its initial-state shift in r²SCAN, and the change in that from the perfect film, in eV", "rows": ["O 157 (In3, was In3Ga) 1.65 -0.56 -0.84", "O 104 (InGa2) 2.57 -0.24 -0.06", "Ga 54 (4 O) 2.65 -0.40 0.15", "In 16 (5 O) 2.76 -0.30 -0.44", "In 8 (6 O) 2.95 -0.43 -0.17", "O 143 (In2Ga) 3.10 -0.28 -0.06", "O 172 (Ga3) 3.21 0.30 -0.19", "Ga 33 (4 O) 3.21 -0.21 0.08", "O 161 (InGa2) 3.31 0.16 -0.09", "Ga 25 (4 O) 3.34 0.08 0.00", "O 169 (InGa2) 3.34 -0.20 0.06", "In 23 (6 O) 3.37 -0.37 -0.26", "O 170 (InGaZn) 3.39 -0.07 0.16", "O 86 (InGa2) 3.41 -0.09 -0.19", "Ga 49 (4 O) 3.48 -0.01 -0.13", "O 109 (In2Ga) 3.54 -0.58 -0.31", "O 100 (InGa2) 3.56 -0.48 -0.02", "O 121 (InGa2) 3.66 0.18 -0.26", "O 137 (In2Ga) 3.78 -0.07 -0.10", "O 156 (In2GaZn) 3.88 -0.08 0.14"]}, "initial-state_shifts_in_r²SCAN_of_the_cell's_101_O_other_than_a_hydroxyl's": {"mean_change_from_the_perfect_film_of_the_13_within_4_Å_eV": -0.13, "greatest_eV": {"here": 1.21, "at_the_same_sites_in_the_perfect_film": 1.22}, "number_over_+0.8_eV": {"here": 3, "at_the_same_sites_in_the_perfect_film": 3}}, "rough_addition_to_the_shifts_beside_the_defect_if_it_were_alone,_with_no_background_or_free_carriers,_as_a_point_charge_in_the_film's_calculated_static_permittivity_eV": -0.2, "mean_seconds_for_one_hole_on_16_vCPUs,_with_the_last_two_starting_from_r²SCAN's_orbitals": {"the start in PBEsol": 305, "r²SCAN": 498, "LAK": 668, "HSE06": 3332}, "run_times": ["r²SCAN ground state, with core levels and field gradients, in VASP, 2 runs (174 to 175 atoms): 530 to 1,033 s each on 16 vCPUs (AMD EPYC, Intel Xeon).", "single points with a core hole in r²SCAN, then LAK, then HSE06, in VASP, 3 runs (175 atoms): 4,184 to 5,653 s each on 16 vCPUs (AMD EPYC).", "LAK ground state, with core levels and field gradients, in VASP (175 atoms): 1,108 s on 16 vCPUs (AMD EPYC).", "HSE06 ground state, with core levels and field gradients, in VASP (175 atoms): 3,434 s on 16 vCPUs (AMD EPYC)."]}